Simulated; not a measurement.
{"formula": "As2Se3", "space_group": "C2/m", "property": "a dopant's or impurity's charge states, levels and formation energy", "of": {"defect": "Mo on As's site", "site": ["As", "4i", 0.2954, 0, 0.8623]}, "series": ["Guests on As's site in As2Se3 (C2/m)", "Mo on As's site in different crystals"], "results": {"r²SCAN+rVV10": {"method": {"name": "r²SCAN+rVV10 supercell at one k-point, searched from several starting structures in PBEsol, corrected for its size, and set against HSE06's band edges, with the energies of the states that are stable or nearly so from a larger supercell of 100 atoms at four k-points", "program": "VASP 6.6.1 for the supercells and the alignment of the band edges, and our DFT code for the host's permittivities, gap in HSE06 and competing phases, with our own scripts for the search, the relaxations and the size correction", "known_error": "As it's run here, against 33 measured levels of 4d and 5d metals on a site (21 in Si or Ge), this method was 0.18 eV off on average, or 14% of the gap (35% at worst), and mostly too high, where guessing mid-gap is 26% off. Any that it didn't find in the gap (5) count as at its edge. That passed our mark. For impurities of all sorts it missed our pass mark in Ge, since it lacked over a fifth of the levels and it often mistook the change from one guest to another: 29 levels were 24% of the gap off on average, and mostly too high. The tests of the method as it's run here weren't blind: the calculation, and our rules for which values count, were refined after results on those cases had been seen, though nothing was fitted to them. Formation energies were checked only for 8 interstitial 3d metals in Si, and were 0.43 eV (16%) from measured ones on average, and mostly too low.", "formation_energies": "They are VASP's, all lowered by 0.04 eV, which is our DFT code's difference from it on single points at a charge of 0, each with its own elements. That is because VASP's PAW files here are lighter."}, "values": {"host_band_gap_in_HSE06_eV": 1.06, "stable_charges": null, "transition_levels": [{"charges": "+1/0", "above_valence_band_eV": 0.39, "below_conduction_band_eV": 0.67}, {"charges": "0/-3", "above_valence_band_eV": null, "below_conduction_band_eV": null}, {"charges": "-3/-4", "above_valence_band_eV": null, "below_conduction_band_eV": null}], "formation_energy_with_fermi_level_at_valence_band_top_eV": {"+1": 0.66, "0": 1.05, "-1": 2.18, "-2": 3.24, "-3": null, "-4": 5.04}, "formation_energy_with_fermi_level_in_mid_gap_eV": 1.05, "growth_for_these_energies": {"favours_the_defect": "most", "chemical_potentials_from_elements_at_0_K_eV": {"Mo": -1.85, "As": 0.0}, "in_equilibrium_with": ["elemental As", "solid MoSe₂ from the Materials Project"]}, "unpaired_electrons": {"+1": 2, "0": 3, "-3": 0, "-4": 1}}, "bader_charges": {"method": "Bader's partition of r²SCAN+rVV10's density in our DFT code, on VASP's structures and spins, in units of e. They are usually much smaller than formal charges.", "by_the_cell's_charge": {"+3": {"guest": 1.37, "atom_that_it_replaces": 0.66, "nearest_neighbours": [{"element": "Se", "count": 6, "mean_charge": -0.39, "in_the_perfect_crystal": -0.4}]}, "+1": {"guest": 1.29, "atom_that_it_replaces": 0.66, "nearest_neighbours": [{"element": "Se", "count": 6, "mean_charge": -0.46, "in_the_perfect_crystal": -0.4}]}, "0": {"guest": 1.21, "atom_that_it_replaces": 0.66, "nearest_neighbours": [{"element": "Se", "count": 6, "mean_charge": -0.49, "in_the_perfect_crystal": -0.4}]}, "−4": {"guest": 1.06, "atom_that_it_replaces": 0.66, "nearest_neighbours": [{"element": "As", "count": 1, "mean_charge": 0.09, "in_the_perfect_crystal": 0.54}, {"element": "Se", "count": 6, "mean_charge": -0.55, "in_the_perfect_crystal": -0.4}]}}}, "second_code": {"method": "Our DFT code repeated the stable states in r²SCAN+rVV10 as single points on VASP's structures and spins, with its own PAW files and its own energies of the elements. It then searched each for a lower electronic state, with the spin free and the atoms held. The structures, the band edges, any change in a larger supercell and any hydrogen-like estimate are taken from the first calculation, so those aren't checked.", "levels_above_valence_band": {"(+1/0)": {"VASP_eV": 0.39, "dft_eV": 0.38, "difference_as_percent_of_the_gap": -0.8}}, "formation_energy_from_the_elements_in_mid_gap": {"VASP_eV": -0.77, "dft_eV": -0.8, "difference_as_percent": -4.7}, "search_by_charge": {"+3": "It found no state more than 0.05 eV lower.", "+1": "It found no state more than 0.05 eV lower.", "0": "It found no state more than 0.05 eV lower.", "−4": "It found no state more than 0.05 eV lower."}}}, "HSE06": {"method": {"name": "HSE06 supercell at one k-point, with the atoms relaxed from where r²SCAN+rVV10 left them after a search in PBEsol, and corrected for its size, with r²SCAN+rVV10's changes of energy in a larger supercell of 100 atoms at four k-points", "program": "Our DFT code, after the semilocal runs in VASP 6.6.1, with our own scripts for the search, the relaxations and the size correction", "known_error": "As it's run here, against 33 measured levels of 4d and 5d metals on a site (21 in Si or Ge), this method was 0.12 eV off on average, or 10% of the gap (32% at worst), and mostly too high, where guessing mid-gap is 26% off. Any that it didn't find in the gap (6) count as at its edge. That passed our mark. For impurities of all sorts it missed our pass mark in Ge, since it lacked over a fifth of the levels and it often mistook the change from one guest to another: 30 levels were 24% of the gap off on average, and mostly too high. The tests of the method as it's run here weren't blind: the calculation, and our rules for which values count, were refined after results on those cases had been seen, though nothing was fitted to them."}, "values": {"host_band_gap_eV": 1.02, "stable_charges": null, "transition_levels": [{"charges": "+3/+1", "above_valence_band_eV": null, "below_conduction_band_eV": null}, {"charges": "+1/0", "above_valence_band_eV": 0.28, "below_conduction_band_eV": 0.74}], "capture_of_a_carrier": {"check_of_the_relaxation_energy": {"method": "r²SCAN+rVV10 in VASP, on its own structures, corrected for each cell's size", "in_the_first_supercell_at_one_k_point_eV": 0.14, "in_100_atoms_with_four_k_points_eV": 0.14}, "charge_before": 1, "captures": "electron", "zero_phonon_line_eV": 0.74, "relaxation_energy_eV": 0.15, "mean_phonon_energy_meV": 21, "huang_rhys_factor": 7.1, "classical_barrier_to_nonradiative_capture_eV": 0.57, "emission_peak_if_radiative_eV": 0.59, "emission_width_at_300_K_eV": 0.21}}}, "DD-RSH-CAM": {"method": {"name": "DD-RSH-CAM supercell at one k-point, with the atoms relaxed from where r²SCAN+rVV10 left them after a search in PBEsol, and corrected for its size, with r²SCAN+rVV10's changes of energy in a larger supercell of 100 atoms at four k-points", "program": "Our DFT code, after the semilocal runs in VASP 6.6.1, with our own scripts for the search, the relaxations and the size correction", "known_error": "As it's run here, against 31 measured levels of 4d and 5d metals on a site (21 in Si or Ge), this method was 0.17 eV off on average, or 13% of the gap (32% at worst), and mostly too high, where guessing mid-gap is 25% off. Any that it didn't find in the gap (6) count as at its edge. That passed our mark. It gave no value for 2 more. For impurities of all sorts it missed our pass mark in Ge, since it lacked over a fifth of the levels and it often mistook the change from one guest to another: 30 levels were 23% of the gap off on average, and mostly too high. The tests of the method as it's run here weren't blind: the calculation, and our rules for which values count, were refined after results on those cases had been seen, though nothing was fitted to them."}, "values": {"host_band_gap_eV": 0.94, "stable_charges": [1, 0], "further_charges_may_be_stable": true, "transition_levels": [{"charges": "+1/0", "above_valence_band_eV": 0.17, "below_conduction_band_eV": 0.77}], "capture_of_a_carrier": {"check_of_the_relaxation_energy": {"method": "r²SCAN+rVV10 in VASP, on its own structures, corrected for each cell's size", "in_the_first_supercell_at_one_k_point_eV": 0.14, "in_100_atoms_with_four_k_points_eV": 0.14}, "charge_before": 1, "captures": "electron", "zero_phonon_line_eV": 0.77, "relaxation_energy_eV": 0.14, "mean_phonon_energy_meV": null, "huang_rhys_factor": null, "classical_barrier_to_nonradiative_capture_eV": null, "emission_peak_if_radiative_eV": 0.63, "emission_width_at_300_K_eV": 0.2}}}}, "agreement": "This defect has no settled list of stable charges in r²SCAN+rVV10 or HSE06, so the functionals aren't compared on those, or on whether it has donor or acceptor levels. The one level that can be compared is (+1/0): r²SCAN+rVV10, HSE06 and DD-RSH-CAM put it 37%, 27% and 18% of the way up their gaps, and differ by 19% of the gap. Levels that aren't settled in r²SCAN+rVV10 and HSE06 are left out of this comparison, and may differ more. These results aren't independent: the hybrids start from r²SCAN+rVV10's structures and spins, or from each other's, and try no other charge, and r²SCAN+rVV10 takes HSE06's band edges.", "formation_energy_from_the_elements_in_mid_gap": {"about": "The guest comes from its element at 0 K, and any atom that it replaces returns to its own, so no compound limits their chemical potentials. The Fermi level is in the middle of HSE06's gap, and each method has its own lowest charge there. The elements have r²SCAN's structures and magnetic orders in each method, but for weak moments and moves worth under 0.05 eV, and any change that r²SCAN found in a larger supercell is added in each. Unless it's noted otherwise, the r²SCAN and rev-vdW-DF2 values are VASP's, shifted by our DFT code's difference from it on single points in r²SCAN. The HSE06 value comes from the same code and supercells as its levels, with no dispersion forces. The rev-vdW-DF2 value comes from single points in VASP on r²SCAN's structures and spins, at each charge within 0.5 eV of the lowest in r²SCAN. HSE06's and rev-vdW-DF2's formation energies haven't been checked against measurements. The charge in mid-gap is 0 in r²SCAN+rVV10, +1 in rev-vdW-DF2.", "r²SCAN+rVV10": {"program": "VASP, shifted towards our DFT code", "charge": 0, "energy_eV": -0.8}, "HSE06": {"no_value": "It isn't settled in this method."}, "rev-vdW-DF2": {"program": "VASP, shifted towards our DFT code", "charge": 1, "energy_eV": -0.06}, "agreement": {"on_the_sign": "too near zero to tell", "spread_eV": 0.74, "spread_as_percent_of_the_mean_size": 172}}, "explaining_quantities": {"about": "These are for the first supercell, and the charges that came out stable, except those whose energy is only an estimate. Each functional relaxes from the last one's structure, and stops once it's predicted to gain under 8 meV more (16 in r²SCAN, after its first step), so distances may be a few hundredths of an Å off its own minimum, or still the last one's. One k-point can split bonds that should be equal, by as much as 6% for a soft centre in a narrow gap, and so a splitting of that size doesn't show a real distortion. A guest's move off its site may be false too. Orbitals are Kohn–Sham ones at the supercell's one k-point, which misses the band edges, and count from that functional's own valence-band top with no correction for the cell's charge, so they aren't transition levels. The nearest atoms needn't all be bonded.", "host_band_edges_on_r²SCAN+rVV10's_structure_with_the_mean_potentials_aligned": {"r²SCAN+rVV10": {"valence_band_top_eV": 0.0, "conduction_band_bottom_eV": 0.74}, "HSE06": {"valence_band_top_eV": -0.15, "conduction_band_bottom_eV": 0.91}}, "host_static_permittivity_in_r²SCAN_principal_values": [13.2, 77.5, 100.7], "r²SCAN+rVV10": {"moments_and_shares": "within VASP's atomic spheres", "nearest_atoms_of_the_replaced_atom_Å": {"Se": [2.53, 2.61, 2.61, 2.76, 2.76, 2.83]}, "by_charge": {"+3": {"is_settled": false, "nearest_atoms_Å": {"Se": [2.35, 2.47, 2.47, 2.65, 2.65, 2.7]}, "guest_off_its_site_Å": 0.04, "largest_move_of_a_host_atom_Å": 0.24, "the_cell's_moment_μB": 0, "highest_filled_orbital": {"eV": -0.13, "percent_on_the_guest": 4}, "lowest_empty_orbital": {"eV": 0.49, "percent_on_the_guest": 50}}, "+1": {"is_settled": false, "nearest_atoms_Å": {"Se": [2.55, 2.56, 2.57, 2.59, 2.59, 2.61]}, "guest_off_its_site_Å": 0.14, "largest_move_of_a_host_atom_Å": 0.16, "the_cell's_moment_μB": 2, "moment_on_the_guest_μB": 1.78, "highest_filled_orbital": {"eV": 0.07, "percent_on_the_guest": 26}, "lowest_empty_orbital": {"eV": 0.34, "percent_on_the_guest": 48}}, "0": {"is_settled": false, "nearest_atoms_Å": {"Se": [2.58, 2.6, 2.61, 2.61, 2.62, 2.62]}, "guest_off_its_site_Å": 0.16, "largest_move_of_a_host_atom_Å": 0.16, "the_cell's_moment_μB": 3, "moment_on_the_guest_μB": 2.33, "highest_filled_orbital": {"eV": 0.19, "percent_on_the_guest": 46}, "lowest_empty_orbital": {"eV": 0.99, "percent_on_the_guest": 2}}, "-4": {"is_settled": false, "nearest_atoms_Å": {"As": [2.41], "Se": [2.55, 2.63, 2.63, 2.63, 2.67, 2.68]}, "guest_off_its_site_Å": 0.51, "largest_move_of_a_host_atom_Å": 0.79, "the_cell's_moment_μB": 1, "moment_on_the_guest_μB": 1.01, "highest_filled_orbital": {"eV": 0.36, "percent_on_the_guest": 34}, "lowest_empty_orbital": {"eV": 1.09, "percent_on_the_guest": 17}}}}, "HSE06": {"moments_and_shares": "Hirshfeld's and Voronoi's, in our DFT code", "nearest_atoms_of_the_replaced_atom_Å": {"Se": [2.51, 2.6, 2.6, 2.76, 2.76, 2.83]}, "by_charge": {"+3": {"is_settled": false, "nearest_atoms_Å": {"Se": [2.3, 2.44, 2.45, 2.65, 2.65, 2.7]}, "guest_off_its_site_Å": 0.04, "largest_move_of_a_host_atom_Å": 0.23, "the_cell's_moment_μB": 0, "highest_filled_orbital": {"eV": -0.11, "percent_on_the_guest": 2}, "lowest_empty_orbital": {"eV": 0.86, "percent_on_the_guest": 34}}, "+1": {"is_settled": false, "nearest_atoms_Å": {"Se": [2.57, 2.57, 2.57, 2.59, 2.59, 2.61]}, "guest_off_its_site_Å": 0.16, "largest_move_of_a_host_atom_Å": 0.14, "the_cell's_moment_μB": 2, "moment_on_the_guest_μB": 1.82, "highest_filled_orbital": {"eV": -0.01, "percent_on_the_guest": 8}, "lowest_empty_orbital": {"eV": 0.6, "percent_on_the_guest": 34}}, "0": {"is_settled": false, "nearest_atoms_Å": {"Se": [2.6, 2.6, 2.63, 2.63, 2.63, 2.63]}, "guest_off_its_site_Å": 0.17, "largest_move_of_a_host_atom_Å": 0.16, "the_cell's_moment_μB": 3, "moment_on_the_guest_μB": 2.38, "highest_filled_orbital": {"eV": 0.01, "percent_on_the_guest": 22}, "lowest_empty_orbital": {"eV": 1.35, "percent_on_the_guest": 1}}}}, "DD-RSH-CAM": {"moments_and_shares": "Hirshfeld's and Voronoi's, in our DFT code", "nearest_atoms_of_the_replaced_atom_Å": {"Se": [2.52, 2.6, 2.6, 2.76, 2.76, 2.82]}, "by_charge": {"+1": {"nearest_atoms_Å": {"Se": [2.57, 2.57, 2.58, 2.6, 2.6, 2.61]}, "guest_off_its_site_Å": 0.16, "largest_move_of_a_host_atom_Å": 0.14, "the_cell's_moment_μB": 2, "moment_on_the_guest_μB": 1.96, "highest_filled_orbital": {"eV": -0.03, "percent_on_the_guest": 6}, "lowest_empty_orbital": {"eV": 0.45, "percent_on_the_guest": 29}}, "0": {"nearest_atoms_Å": {"Se": [2.6, 2.61, 2.63, 2.63, 2.64, 2.64]}, "guest_off_its_site_Å": 0.17, "largest_move_of_a_host_atom_Å": 0.16, "the_cell's_moment_μB": 3, "moment_on_the_guest_μB": 2.43, "highest_filled_orbital": {"eV": -0.05, "percent_on_the_guest": 9}, "lowest_empty_orbital": {"eV": 1.26, "percent_on_the_guest": 1}}}}}, "structure": {"host": {"relaxed_in": "r²SCAN+rVV10", "relaxed_by": "our DFT code", "cell": {"a": 13.681, "b": 3.733, "c": 9.505, "beta": 94.74}, "sites": [["As", "4i", 0.1153, 0, 0.4327], ["As", "4i", 0.2954, 0, 0.8623], ["Se", "4i", 0.131, 0, 0.966], ["Se", "4i", 0.2728, 0, 0.3345], ["Se", "4i", 0.4666, 0, 0.7111]], "starting_structure": "a measured one from the Crystallography Open Database"}, "defect_in_r²SCAN+rVV10": {"supercell_vectors_Å": [[-0.808, 0.0, 9.471], [6.841, -9.333, 0.016], [6.841, 9.333, 0.016]], "the_16_nearest_atoms_from_the_guest_by_charge_Å": {"+3, not settled": [["Se", -2.12, 0.0, 1.0], ["Se", 0.9, -1.78, 1.47], ["Se", 0.89, 1.79, 1.46], ["Se", -0.76, -1.81, -1.78], ["Se", -0.76, 1.81, -1.78], ["Se", 2.3, 0.0, -1.41], ["As", -1.39, -2.02, 2.67], ["As", -1.39, 2.03, 2.67], ["As", 1.43, -1.88, -2.83], ["As", 1.44, 1.88, -2.83], ["As", -0.03, -3.84, -0.06], ["As", -0.02, 3.86, -0.06], ["Se", -2.35, -3.69, 1.01], ["Se", -2.35, 3.7, 1.02], ["As", -2.07, 0.0, -4.04], ["Se", -0.65, 0.0, 4.6]], "+1, not settled": [["Se", -2.26, 0.0, 1.18], ["Se", 0.83, 1.81, 1.62], ["Se", 0.82, -1.81, 1.63], ["Se", -0.78, -1.81, -1.67], ["Se", -0.77, 1.81, -1.67], ["Se", 2.25, 0.0, -1.32], ["As", -1.47, 1.87, 2.74], ["As", -1.47, -1.86, 2.75], ["As", 1.41, 1.93, -2.74], ["As", 1.4, -1.94, -2.74], ["As", -0.05, -3.81, 0.15], ["As", -0.04, 3.81, 0.14], ["As", -2.17, 0.0, -3.96], ["Se", -2.36, 3.68, 1.14], ["Se", -2.36, -3.68, 1.14], ["Se", 2.39, -3.75, -1.33]], "0, not settled": [["Se", -2.28, 0.0, 1.2], ["Se", 2.24, 0.0, -1.33], ["Se", 0.82, -1.82, 1.68], ["Se", 0.82, 1.82, 1.68], ["Se", -0.79, -1.83, -1.7], ["Se", -0.79, 1.83, -1.7], ["As", -1.48, -1.85, 2.76], ["As", -1.47, 1.85, 2.76], ["As", 1.39, -1.94, -2.74], ["As", 1.39, 1.94, -2.74], ["As", -0.02, -3.77, 0.17], ["As", -0.01, 3.77, 0.17], ["As", -2.18, 0.0, -3.95], ["Se", -2.35, 3.69, 1.13], ["Se", -2.35, -3.69, 1.13], ["Se", 2.4, 3.74, -1.32]], "-4, not settled": [["As", 1.02, -1.17, -1.84], ["Se", -1.03, 1.92, -1.33], ["Se", 0.66, -1.75, 1.85], ["Se", -1.4, -1.8, -1.33], ["Se", 2.42, 0.68, -0.78], ["Se", 0.67, 1.84, 1.82], ["Se", -2.33, 0.06, 1.33], ["As", -0.24, -3.69, 0.35], ["As", -0.36, 3.69, 0.23], ["As", -1.61, -1.76, 2.91], ["As", -1.54, 1.85, 3.0], ["As", 1.89, 2.27, -2.51], ["As", -2.2, 0.11, -3.65], ["Se", 2.15, -3.83, -0.94], ["Se", 0.02, 0.12, -4.55], ["Se", -2.58, -3.6, 1.49]]}}}, "notes": {"on all the methods": ["Charges from +3 to −4 were calculated, in a supercell of 50 atoms whose images lie 9.5 Å apart. There, at one mean-value k-point, away from Γ, VASP relaxed 195 defect structures with PBEsol, and then, with r²SCAN+rVV10, the best at each charge that the defect held. A relaxation stops, often at its first step in the second functional, once it is predicted to gain under 4 meV more in the first or 8 meV in the second (16 after its first step), and that gain is counted. One that runs out of steps may have up to 50 meV left. The size correction (after Kumagai and Oba) uses a static permittivity of 13 to 101 by axis. Of the structures in PBEsol, 72 began from random distortions on the reported site, at charges of +3, +2, +1, 0, −1, −2, −3 and −4, and nine of these came to no usable end. Where PBEsol left other forms near the best there, the lowest few were relaxed in r²SCAN+rVV10 too. Last, five in PBEsol began from the best structure of a nearby charge. That stage, with its finds carried to nearby charges, lowered the first supercell's own state by 0.20 eV at −2. Since the first supercell's size can decide between close structures, seven more of them, at charges of 0, −1, −2, −3 and −4, were relaxed in r²SCAN+rVV10 in a larger one too. No clearly lower state came of that. Each of two sites of As had its own search through the charges. The numbers here are for the site As2, on which the defect costs least in r²SCAN+rVV10, to within 0.05 eV, at a charge of 0.", "The levels on the other site are only for information, and are from r²SCAN+rVV10's energies in the first supercell, counted from HSE06's valence-band top. On As1 it costs 0.82 eV more in mid-gap, and has (+3/+2) at 0.15 eV; (+2/0) at 0.45 eV; (0/−1) at 0.48 eV; (−1/−3) at 0.78 eV.", "Only the nearest neighbours are listed, so longer bonds may be left out.", "An element's sites are numbered in the order in which the structure lists them.", "Every value leaves out spin–orbit coupling, which in r²SCAN+rVV10 hardly changes the host's gap.", "The host was relaxed with its symmetry kept. On a coarser k-mesh that both codes took, VASP's gap with the supercell's PAW files differs from our DFT code's in HSE06 by −0.013 eV (−1.2%), and in DD-RSH-CAM by +0.009 eV (+0.9%).", "DD-RSH-CAM's share of exact exchange comes from the electronic permittivity in r²SCAN, and wasn't made self-consistent. Fitted to the screening in the random-phase approximation on r²SCAN's bands, its inverse range is 1.22 Å⁻¹.", "The search can still miss a lower structure. In 91 settled defects of a random sample, twelve further random starting structures at each charge that they held lowered the least energy at some Fermi level by over 0.1 eV in 11, in r²SCAN's first supercell. The median of those falls was 0.4 eV (17% of the gap), and the largest 1.9 eV. Counting unstable charges too, 27 of 424 states fell by over 0.1 eV. This record's values include no such further random structures.", "At a charge of −2, the stage with random starts replaced the search's earlier state, for a gain of under 0.5 eV. That earlier state may not have gone on to any larger supercell or hybrid, where it could be the lower. ", "To scale any error here, 0.1 eV is 9.4% of this crystal's gap in HSE06. The tests and other runs of ours that the methods' notes cite mostly used earlier builds of the programs."], "on r²SCAN+rVV10": ["Aligned by the mean electrostatic potential, HSE06's valence-band top lies 0.15 eV below r²SCAN+rVV10's, and its conduction-band bottom 0.17 eV above r²SCAN+rVV10's, whose gap is 0.74 eV with the supercell's settings. Unless it is said below, a deep level stays put while those edges move, so its depth changes by that edge's shift.", "With r²SCAN+rVV10, VASP also relaxed the states that are stable or nearly so in a larger supercell, of 100 atoms whose images lie 13.7 Å apart, and corrected them likewise. That changed their energies by +0.42 eV at +3, +0.27 eV at +2, +0.16 eV at +1, +0.18 eV at 0, +0.29 eV at −1, +0.40 eV at −2, +0.52 eV at −3 and +0.43 eV at −4. In that cell they and the perfect crystal were last relaxed with four k-points in place of one, which by itself changed their energies by up to 0.05 eV. The results include those changes, while the structures and the relaxation that follows a capture are the first cell's. Any other charge takes the change of the nearest one that was repeated. Counting from the valence-band top, the first cell alone gave (+3/+1) at 0.28 eV; (+1/0) at 0.36 eV; (0/−4) at 0.94 eV. Not all of that is settled. A still larger cell might move (+3/+1) and the formation energy by up to as much again, either way.", "At a charge of +3, it has 6 Se at 2.35 to 2.70 Å, where As had 6 Se at 2.53 to 2.85 Å. At a charge of +1, with two unpaired electrons and 79% of the atoms' spin on one Mo, it has 6 Se at 2.55 to 2.61 Å, where As had 6 Se at 2.53 to 2.85 Å. At a charge of 0, with three unpaired electrons and 82% of the atoms' spin on one Mo, it has 6 Se at 2.58 to 2.62 Å, where As had 6 Se at 2.53 to 2.85 Å. At a charge of −4, with one unpaired electron and 77% of the atoms' spin on one Mo, it has 1 As at 2.41 Å and 6 Se at 2.55 to 2.68 Å, where As had 6 Se at 2.53 to 2.85 Å, and lies 0.5 Å off the site, and 2 As atoms have moved 0.8 Å off their sites.", "The following capture's numbers are only for information, and aren't settled, since the energy of one of its two charges isn't. At a charge of −4 the defect can capture a hole from the valence-band top, which frees 0.67 eV. The atoms then move, by 5.3 amu^½ Å in mass-weighted distance, and give 0.10 eV to phonons, so the emission peaks at 0.56 eV. By the forces that set off that motion, the phonons' mean energy is 17 meV, and so the Huang–Rhys factor is 6.2. That makes the band 0.10 eV wide at half its height in the cold, and 0.17 eV at 300 K. The two states' parabolas cross 0.78 eV up, which is the classical barrier to capture without light. Any error in HSE06's gap passes into these energies. This capture is at the level (−3/−4), 0.67 eV above the valence-band top and 0.39 eV below the conduction-band bottom. That isn't among the levels above, since the state at a charge of −3 misses being stable by 0.33 eV where it comes nearest. In that state, it has 1 As at 2.41 Å and 6 Se at 2.46 to 2.68 Å, where As had 6 Se at 2.53 to 2.85 Å, and lies 0.5 Å off the site, and one As atom has moved 0.8 Å towards the defect's site.", "Where Mo has a partly filled d or f shell, its levels are less sure, since r²SCAN misplaces such a shell. The search stops at a charge of −4, though the defect may have room for more electrons. So a level may be missing, and the formation energy too high where the Fermi level is high. Runs beyond it were made, but some didn't settle or moved atoms too far out for this cell.", "At a charge of +3, but for the move of the valence-band top to HSE06's, holes are bound hardly more deeply than in the perfect crystal, if at all, and may lie on the host. So that charge isn't counted. The closed shell at a charge of −3 came out unstable beside a stable open one, from whose structure it may not have been started. So a lower form or spin of it may have been missed, and its energy and levels aren't settled. Whether a charge more positive than +1 is stable isn't known, since that turns on an energy that this method can't give.", "These numbers aren't settled, and are only for information. The charges that came out stable are +3, +1, 0 and −4. With the Fermi level at the valence-band top, the formation energy came out at 0.37 eV at a charge of +3, 0.53 eV at +2 and 4.38 eV at −3. Counted from the valence-band top, the runs put the level (+3/+1) at 0.15 eV and the level (0/−4) at 1.00 eV.", "The chemical potentials rest on energies at 0 K in r²SCAN+rVV10, by our DFT code, of the elements, the host and any competing phases, each relaxed within its symmetry and searched for lower magnetic states in small cells. Those phases were picked from lists of known and predicted crystals by earlier calculations and learned potentials' estimates, so one may have been missed. Unmeasured cells that seem to be only the host with a little of the guest weren't counted.", "By these energies, which may misrank them, this crystal lies at least 14 meV per atom above another form of its formula. Competing phases that are at least four fifths that formula were raised by as much for that part of their atoms, or that difference would count many times over."], "on HSE06": ["Our DFT code then relaxed the perfect cell and eight of the defect's structures in HSE06, on the same lattice but without dispersion forces. The perfect cell's atoms moved by up to 0.03 Å, which gained 0.09 eV, and the defect's structures were given the same moves beforehand. The valence-band top and the gap of 1.02 eV are HSE06's by our DFT code for the crystal's own cell, whose atoms were relaxed likewise, but on a k-mesh and with its symmetry kept. That narrowed the gap by 0.04 eV.", "The study in r²SCAN has these doubts. At a charge of +3, but for the move of the valence-band top to HSE06's, holes are bound hardly more deeply than in the perfect crystal, if at all, and may lie on the host. So that charge isn't counted. The closed shell at a charge of −3 came out unstable beside a stable open one, from whose structure it may not have been started. So a lower form or spin of it may have been missed, and its energy and levels aren't settled. Whether a charge more positive than +1 is stable isn't known, since that turns on an energy that this method can't give. The hybrid started only from its structures, so a level beside a charge of +3 and −3 isn't settled here either.", "At each structure's end our DFT code searched for a lower electronic state, with the net spin free. The atoms were held in that search, so it can miss a state that is lower only once they have moved. For the states that count it found none more than 0.03 eV lower.", "With r²SCAN+rVV10, VASP also relaxed the states that are stable or nearly so in a larger supercell, of 100 atoms whose images lie 13.7 Å apart, and corrected them likewise. That changed their energies by +0.42 eV at +3, +0.27 eV at +2, +0.16 eV at +1, +0.18 eV at 0, +0.29 eV at −1, +0.40 eV at −2, +0.52 eV at −3 and +0.43 eV at −4. In that cell they and the perfect crystal were last relaxed with four k-points in place of one, which by itself changed their energies by up to 0.05 eV. HSE06 wasn't run in that cell, and its energies at those charges are given the same changes. A still larger cell might move a level by up to as much again, either way. Any other charge takes the change of the nearest one that was repeated.", "As the Fermi level rises through the gap, the defect's charge seems to go from +3 to +1, then 0. (+3/+1) isn't settled, and came out 0.06 eV above the valence-band top and 0.96 eV below the conduction-band bottom. It takes more than one electron at once, but there the charge +2 lies 0.02 eV higher, so near that a negative U isn't shown. (+1/0) lies 0.28 eV above the valence-band top and 0.74 eV below the conduction-band bottom. No negative state was found to be stable in the gap (though the crossing (0/−4) lies only 0.04 eV inside the conduction band).", "Counting from the valence-band top, the study from r²SCAN+rVV10's energies, in HSE06's gap of 1.06 eV on r²SCAN's structure, has (+3/+1) at 0.15 eV; (+1/0) at 0.39 eV; (0/−4) at 1.00 eV. Not all of that study's levels are settled.", "At a charge of +3, it has 6 Se at 2.30 to 2.70 Å, where As had 6 Se at 2.51 to 2.85 Å. At a charge of +1, with two unpaired electrons and 78% of the atoms' spin on one Mo, it has 6 Se at 2.57 to 2.61 Å, where As had 6 Se at 2.51 to 2.85 Å. At a charge of 0, with three unpaired electrons and 80% of the atoms' spin on one Mo, it has 6 Se at 2.60 to 2.63 Å, where As had 6 Se at 2.51 to 2.85 Å.", "At a charge of −3 it can rearrange, but the best such structure that was found misses being stable by 0.63 eV where it comes nearest: it has 1 As at 2.38 Å and 6 Se at 2.50 to 2.66 Å, where As had 6 Se at 2.51 to 2.85 Å, and lies 0.5 Å off the site, and 2 As atoms have moved 0.6 to 0.8 Å off their sites.", "The defect's own relaxation in HSE06 gained 0.03 eV at +3, 0.02 eV at +2, 0.02 eV at +1, 0.03 eV at 0, 0.05 eV at −1, 0.05 eV at −2, 0.11 eV at −3 and 0.06 eV at −4.", "At a charge of +1 the defect can capture an electron from the conduction-band bottom, which frees 0.74 eV. The atoms then move, by 1.7 amu^½ Å in mass-weighted distance, and give 0.15 eV to phonons, so the emission peaks at 0.59 eV. Of that relaxation, 0.06 eV is the correction for the cell's size, mostly for the ions' polarisation beyond it. The motion and its forces are only those within the cell. By the forces that set off that motion, the phonons' mean energy is 21 meV, and so the Huang–Rhys factor is 7.1. That makes the band 0.13 eV wide at half its height in the cold, and 0.21 eV at 300 K. The two states' parabolas cross 0.57 eV up, which is the classical barrier to capture without light. Any error in HSE06's gap passes into these energies. Stiff modes rule the phonons' mean energy, so the Huang–Rhys factor is a lower bound. This isn't the light of a transition within Mo's own d or f shells, which wasn't calculated. This hybrid's light, as it's calculated here, wasn't checked against measurement.", "Where Mo has a partly filled d or f shell, its levels are less sure, since its starting structures and spins come from semilocal functionals, and a hybrid too can misplace such a shell. That near the valence-band top, and at so high a charge, (+3/+1) may not lie in the gap at all, given the error of the correction for the cell's size."], "on DD-RSH-CAM": ["Our DFT code then relaxed the perfect cell and eight of the defect's structures in DD-RSH-CAM, on the same lattice but without dispersion forces. The perfect cell's atoms moved by up to 0.02 Å, which gained 0.05 eV, and the defect's structures were given the same moves beforehand. The valence-band top and the gap of 0.94 eV are DD-RSH-CAM's by our DFT code for the crystal's own cell, whose atoms were relaxed likewise, but on a k-mesh and with its symmetry kept. That narrowed the gap by 0.02 eV. DD-RSH-CAM's share of exact exchange falls from 100% at short range to 6% at long range, which is the inverse of the crystal's electronic permittivity, and is half way between at 0.4 Å.", "The study in r²SCAN has these doubts. At a charge of +3, but for the move of the valence-band top to HSE06's, holes are bound hardly more deeply than in the perfect crystal, if at all, and may lie on the host. So that charge isn't counted. The closed shell at a charge of −3 came out unstable beside a stable open one, from whose structure it may not have been started. So a lower form or spin of it may have been missed, and its energy and levels aren't settled. Whether a charge more positive than +1 is stable isn't known, since that turns on an energy that this method can't give. The hybrid started only from its structures, so a level beside a charge of +3 and −3 isn't settled here either.", "At each structure's end our DFT code searched for a lower electronic state, with the net spin free. The atoms were held in that search, so it can miss a state that is lower only once they have moved. At a charge of −3 the state that counts is that search's, with two unpaired electrons, and lies 0.43 eV below the state with no net spin from which the search began, which is part of its gain on relaxing.", "With r²SCAN+rVV10, VASP also relaxed the states that are stable or nearly so in a larger supercell, of 100 atoms whose images lie 13.7 Å apart, and corrected them likewise. That changed their energies by +0.42 eV at +3, +0.27 eV at +2, +0.16 eV at +1, +0.18 eV at 0, +0.29 eV at −1, +0.40 eV at −2, +0.52 eV at −3 and +0.43 eV at −4. In that cell they and the perfect crystal were last relaxed with four k-points in place of one, which by itself changed their energies by up to 0.05 eV. DD-RSH-CAM wasn't run in that cell, and its energies at those charges are given the same changes. A still larger cell might move a level by up to as much again, either way. Any other charge takes the change of the nearest one that was repeated.", "As the Fermi level rises through the gap, the defect's charge goes from +1 to 0. (+1/0) lies 0.17 eV above the valence-band top and 0.77 eV below the conduction-band bottom. No negative state was found to be stable in the gap (though the crossing (0/−1) lies only 0.38 eV inside the conduction band).", "Counting from the valence-band top, the study from r²SCAN+rVV10's energies, in HSE06's gap of 1.1 eV, has (+3/+1) at 0.15 eV; (+1/0) at 0.39 eV; (0/−4) at 1.00 eV. That puts (+3/+1) 0.91 eV, (+1/0) 0.67 eV and (0/−4) 0.06 eV below HSE06's conduction-band bottom. Not all of that study's levels are settled.", "At a charge of +1, with two unpaired electrons and 79% of the atoms' spin on one Mo, it has 6 Se at 2.57 to 2.61 Å, where As had 6 Se at 2.52 to 2.84 Å. At a charge of 0, with three unpaired electrons and 81% of the atoms' spin on one Mo, it has 6 Se at 2.60 to 2.64 Å, where As had 6 Se at 2.52 to 2.84 Å.", "The defect's own relaxation in DD-RSH-CAM gained 0.02 eV at +3, 0.03 eV at +2, 0.02 eV at +1, 0.03 eV at 0, 0.04 eV at −1, 0.02 eV at −2, 0.49 eV at −3 and 0.03 eV at −4.", "At a charge of +1 the defect can capture an electron from the conduction-band bottom, which frees 0.77 eV. The atoms then move, by 1.7 amu^½ Å in mass-weighted distance, and give 0.14 eV to phonons, so the emission peaks at 0.63 eV. Of that relaxation, 0.06 eV is the correction for the cell's size, mostly for the ions' polarisation beyond it. The motion and its forces are only those within the cell. They relax too little within the cell for the phonons' energy to be told from noise, but by a classical estimate the band is 0.20 eV wide at half its height at 300 K. As it came, that energy is 20 meV, for a Huang–Rhys factor of 6.7, which is only for information. The two states' parabolas cross 0.73 eV up, which is the classical barrier to capture without light. Any error in DD-RSH-CAM's gap passes into these energies. This isn't the light of a transition within Mo's own d or f shells, which wasn't calculated. With so little relaxation the barrier can't be told from noise either. This hybrid's light, as it's calculated here, wasn't checked against measurement.", "Where Mo has a partly filled d or f shell, its levels are less sure, since its starting structures and spins come from semilocal functionals, and a hybrid too can misplace such a shell.", "The search was cut short on the side of more negative charges, so one that isn't counted may be stable near the conduction band."]}, "run_times": ["HSE06 single point, with a search for lower states, in our DFT code, 2 runs (50 atoms): 231 to 415 s each on 8 vCPUs (AMD EPYC, Intel Xeon).", "HSE06 relaxation, with a search for lower states, in our DFT code, 10 runs (50 atoms): 121 to 2,841 s each on 8 vCPUs (AMD EPYC, Intel Xeon).", "HSE06 band edges of the host in our DFT code (10 atoms): 22 s on 16 vCPUs (AMD EPYC).", "HSE06 relaxation of the host's own cell in our DFT code (10 atoms): 69 s on 8 vCPUs (AMD EPYC).", "HSE06 band edges of the host in our DFT code (10 atoms): 39 s on 8 vCPUs (AMD EPYC).", "DD-RSH-CAM single point, with a search for lower states, in our DFT code, 2 runs (50 atoms): 186 to 391 s each on 8 vCPUs (AMD EPYC, Intel Xeon).", "DD-RSH-CAM relaxation, with a search for lower states, in our DFT code, 10 runs (50 atoms): 165 to 1,774 s each on 8 vCPUs (AMD EPYC, Intel Xeon).", "DD-RSH-CAM band edges of the host in our DFT code (10 atoms): 30 s on 16 vCPUs (AMD EPYC).", "DD-RSH-CAM relaxation of the host's own cell in our DFT code (10 atoms): 66 s on 8 vCPUs (AMD EPYC).", "DD-RSH-CAM band edges of the host in our DFT code (10 atoms): 181 s on 8 vCPUs (Intel Xeon).", "HSE06 single point of a reference in our DFT code, 2 runs (1 to 2 atoms): 11 to 28 s each on 8 vCPUs (AMD EPYC).", "r²SCAN+rVV10 single point, with a search for lower states, in our DFT code, 5 runs (50 atoms): 43 to 138 s each on 8 vCPUs (AMD EPYC, Intel Xeon).", "r²SCAN+rVV10 single point of a reference in our DFT code, 2 runs (1 to 2 atoms): 4 to 7 s each on 8 vCPUs (AMD EPYC, Intel Xeon)."]}